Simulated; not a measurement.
{"formula": "Ba2RhPd", "space_group": "P2_1/m", "property": "relaxed structure and formation energy", "method": {"name": "r²SCAN", "program": "dft", "known_error": "On alloys and other crystals with few anions or none in our tests, it missed measured formation enthalpies by 0.05 eV per atom and volumes by 1.5% on average. Its competing phases and elements may have used any of our builds. Put on one zero, their energies agreed within 0.13 meV per atom in nine of ten, but about one magnetic run in fifty ended in another state."}, "notes": ["A learned potential took the relaxation's first steps, and DFT finished it. No distortion of lower symmetry was looked for, except any that an order of spins or orbitals brings, so the crystal may be unstable against one.", "The hull is built from a list of measured and predicted phases of these elements, in the same method. Most of those were relaxed by a learned potential and then loosely by DFT, which in a few left the potential's cell as it was.", "In our tests the cohesive energies of 22 transition metals missed by 0.4 eV per atom on average, and a compound carries its elements' errors in proportion.", "The states at the Fermi level are averaged over about 0.1 eV.", "A label such as Ba1 counts that element's sites, in the structure's order.", "The formation energy is relative to bcc Ba, fcc Rh and fcc Pd (ferromagnetic in r²SCAN, unlike the real metal; the moments lower that metal by about 10 meV per Pd atom).", "Our list of phases has no other structure of this formula, so none was compared."], "values": {"formation_energy_eV_per_atom": -0.34, "energy_above_hull_meV_per_atom": 66, "cohesive_energy_eV_per_atom": 3.74, "band_gap_eV": 0.0, "states_at_fermi_level_per_eV_per_atom": 0.62, "unenhanced_sommerfeld_coefficient_mJ_per_K2_per_mol_of_atoms": 1.46, "density_g_per_cm3": 6.53, "volume_Å3_per_atom": 30.75, "magnetic_order": "none", "dimensions_of_bonding": 3, "is_polar": false, "nearest_neighbours_Å": {"Rh–Pd": 2.59, "Ba–Rh": 2.94}, "neighbours": {"Ba1": "3 Rh (1 at 2.94 and 2 at 3.66 Å) and 4 Pd (1 at 3.12, 1 at 3.27 and 2 at 3.56 Å)", "Ba2": "4 Rh (1 at 3.00, 1 at 3.35 and 2 at 3.68 Å) and 3 Pd (1 at 3.14 and 2 at 3.57 Å)", "Rh": "2 Pd at 2.59 Å (145° apart) and 7 Ba at 2.94 to 3.68 Å", "Pd": "2 Rh at 2.59 Å (145° apart) and 7 Ba at 3.12 to 3.57 Å"}, "shortest_distances_of_other_pairs_Å": {"Ba–Ba": 3.87}, "lowest_mixture_of_other_formulas": [{"formula": "BaPd", "space_group": "P6_3/mmc", "share_of_atoms": 0.5, "formation_energy_eV_per_atom": -0.589, "structure_is_from": "the Materials Project"}, {"formula": "BaRh", "space_group": "R-3m", "share_of_atoms": 0.5, "formation_energy_eV_per_atom": -0.223, "structure_is_from": "Alexandria"}], "energy_above_that_mixture_meV_per_atom": 66}, "structure": {"cell": {"a": 5.738, "b": 4.949, "c": 8.842, "beta": 101.53}, "sites": [["Ba", "2e", 0.2181, 0.25, 0.4335], ["Ba", "2e", 0.719, 0.25, 0.921], ["Rh", "2e", 0.2049, 0.25, 0.7642], ["Pd", "2e", 0.682, 0.25, 0.271]], "relaxed_in": "r²SCAN", "before_relaxation": {"source": "a calculated one from the Alexandria database", "space_group": "P2_1/m", "cell": {"a": 6.044, "b": 4.796, "c": 9.033, "beta": 104.74}, "sites": [["Ba", "2e", 0.212, 0.25, 0.4295], ["Ba", "2e", 0.7169, 0.25, 0.9273], ["Rh", "2e", 0.1864, 0.25, 0.7706], ["Pd", "2e", 0.6717, 0.25, 0.2753]]}}, "notes_on_the_results": {"notes": ["No lower state came from starting with parallel or opposed spins."]}, "run_times": {"relaxation_and_ground_state": ["The learned potential PET-MAD, first guess at the structure, which DFT may not use (8 atoms): 13 s on 4 vCPUs (AMD EPYC).", "r²SCAN single point, 6 runs (8 atoms): from 9 s (144 k-points, light settings) to 15 s (40 k-points, spin-polarised) on 4 vCPUs (AMD EPYC), summing to 73 s.", "r²SCAN single point, 9 runs: from 9 s (8 atoms, 147 k-points, spin-polarised, light settings) to 21 s (16 atoms, 75 k-points, spin-polarised, light settings) on 16 vCPUs (AMD EPYC), summing to 2.0 min.", "r²SCAN relaxation, 2 runs (8 atoms, 7 steps): 24 s (168 k-points) and 25 s (378 k-points) on 16 vCPUs (AMD EPYC).", "r²SCAN single point with band energies (8 atoms, 196 k-points, bands at 276 k-points): 8 s on 16 vCPUs (AMD EPYC).", "Together these used 53 vCPU-minutes."]}}